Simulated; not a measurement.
{"series": "Interstitials at the perfect 60° dislocation (glide set) in Si", "what_changes": "the defect", "about": "These values are gathered from the members' own records, and the series may have further members that aren't given here. A pair of members is compared in the methods that have both. The methods disagree on it if two put it in opposite orders, each by more than any stated margin, and it's otherwise too close to tell if one is within that margin. Signs are counted likewise. A percentage is null where the mean size is within the margin. Agreement between methods doesn't show that they're right.", "quantities": [{"quantity": "the binding energy at the best place found, with the Fermi level at mid-gap unless a note says otherwise, in eV (positive for attraction)", "methods_and_checks": ["Plane-wave PAW DFT, on periodic arrays of dislocations 1 to 4 nm apart. r²SCAN relaxed the structures, and the other methods are single points. This kind of calculation missed its small check against measurements. In Si, r²SCAN binds neutral O 44% and neutral B 90% more strongly than measured, and neutral Au 53% more weakly, though measurements average over sites. A weaker check of sites, mostly against images of nitride alloys, passed with 9 of 10: in eight cases in GaN, AlN and diamond (four from one experiment) r²SCAN puts the solute on the observed side of the core, as its size alone would, and in GaN it picks the dislocation that gathers more Al, but not the one that gathers more Mg. Binding energies in other hosts, and the charge levels, are unchecked."], "members": [{"member": "H", "note": "Its charge is 0 at the core and +1 in the perfect crystal. In r²SCAN the clean cell would itself take up charge at that Fermi level, so the neutral line isn't the true reference there.", "r²SCAN": 0.87, "HSE06": 0.73, "dielectric-dependent r²SCAN hybrid": 0.88}, {"member": "He", "note": "In r²SCAN the clean cell would itself take up charge at that Fermi level, so the neutral line isn't the true reference there.", "r²SCAN": 0.8, "HSE06": 0.76, "dielectric-dependent r²SCAN hybrid": 0.8}, {"member": "Li", "note": "Its charge is +1 at the core and +1 in the perfect crystal. In r²SCAN the clean cell would itself take up charge at that Fermi level, so the neutral line isn't the true reference there.", "r²SCAN": 0.53, "HSE06": 0.47, "dielectric-dependent r²SCAN hybrid": 0.52}, {"member": "Be", "note": "Its charge is 0 at the core and +1 in the perfect crystal. In r²SCAN the clean cell would itself take up charge at that Fermi level, so the neutral line isn't the true reference there.", "r²SCAN": 1.35, "HSE06": 1.39, "dielectric-dependent r²SCAN hybrid": 1.37}, {"member": "B", "note": "Its charge is −1 at the core and +1 in the perfect crystal. In r²SCAN the clean cell would itself take up charge at that Fermi level, so the neutral line isn't the true reference there.", "r²SCAN": 2.3, "HSE06": 2.19, "dielectric-dependent r²SCAN hybrid": 2.33}, {"member": "C", "note": "In r²SCAN the clean cell would itself take up charge at that Fermi level, so the neutral line isn't the true reference there.", "r²SCAN": 1.95, "HSE06": 1.94, "dielectric-dependent r²SCAN hybrid": 1.97}, {"member": "N", "note": "In r²SCAN the clean cell would itself take up charge at that Fermi level, so the neutral line isn't the true reference there.", "r²SCAN": 1.94, "HSE06": 1.9, "dielectric-dependent r²SCAN hybrid": 1.99}, {"member": "O", "note": "In r²SCAN the clean cell would itself take up charge at that Fermi level, so the neutral line isn't the true reference there.", "r²SCAN": 1.44, "HSE06": 1.46, "dielectric-dependent r²SCAN hybrid": 1.47}, {"member": "F", "note": "Its charge is +1 at the core and +1 in the perfect crystal. In r²SCAN the clean cell would itself take up charge at that Fermi level, so the neutral line isn't the true reference there.", "r²SCAN": 1.16, "HSE06": 1.17, "dielectric-dependent r²SCAN hybrid": 1.17}, {"member": "Na", "note": "Its charge is +1 at the core and +1 in the perfect crystal. In r²SCAN the clean cell would itself take up charge at that Fermi level, so the neutral line isn't the true reference there.", "r²SCAN": 1.96, "HSE06": 1.92, "dielectric-dependent r²SCAN hybrid": 1.95}, {"member": "Mg", "note": "Its charge is 0 at the core and +2 in the perfect crystal. In r²SCAN the clean cell would itself take up charge at that Fermi level, so the neutral line isn't the true reference there.", "r²SCAN": 1.41, "HSE06": 1.34, "dielectric-dependent r²SCAN hybrid": 1.38}, {"member": "Al", "note": "Its charge is +1 at the core and +1 in the perfect crystal. In r²SCAN the clean cell would itself take up charge at that Fermi level, so the neutral line isn't the true reference there.", "r²SCAN": 1.38, "HSE06": 1.53, "dielectric-dependent r²SCAN hybrid": 1.43}, {"member": "Si", "note": "Its charge is 0 at the core and +2 in the perfect crystal. In r²SCAN the clean cell would itself take up charge at that Fermi level, so the neutral line isn't the true reference there.", "r²SCAN": 2.21, "HSE06": 2.12, "dielectric-dependent r²SCAN hybrid": 2.26}, {"member": "S", "note": "In r²SCAN the clean cell would itself take up charge at that Fermi level, so the neutral line isn't the true reference there.", "r²SCAN": 2.73, "HSE06": 2.67, "dielectric-dependent r²SCAN hybrid": 2.78}, {"member": "Cl", "note": "Its charge is +1 at the core and +1 in the perfect crystal. In r²SCAN the clean cell would itself take up charge at that Fermi level, so the neutral line isn't the true reference there.", "r²SCAN": 2.47, "HSE06": 2.45, "dielectric-dependent r²SCAN hybrid": 2.52}, {"member": "Ar", "note": "In r²SCAN the clean cell would itself take up charge at that Fermi level, so the neutral line isn't the true reference there.", "r²SCAN": 4.91, "HSE06": 4.7, "dielectric-dependent r²SCAN hybrid": 4.94}, {"member": "K", "note": "Its charge is +1 at the core and +1 in the perfect crystal. In r²SCAN the clean cell would itself take up charge at that Fermi level, so the neutral line isn't the true reference there.", "r²SCAN": 4.51, "HSE06": 4.37, "dielectric-dependent r²SCAN hybrid": 4.52}, {"member": "Ca", "note": "Its charge is +2 at the core and +2 in the perfect crystal. In r²SCAN the clean cell would itself take up charge at that Fermi level, so the neutral line isn't the true reference there.", "r²SCAN": 2.92, "HSE06": 2.83, "dielectric-dependent r²SCAN hybrid": 2.93}, {"member": "Ti", "note": "Its charge is +1 at the core and +1 in the perfect crystal. In r²SCAN the clean cell would itself take up charge at that Fermi level, so the neutral line isn't the true reference there.", "r²SCAN": 0.36, "HSE06": 0.29, "dielectric-dependent r²SCAN hybrid": 0.32}, {"member": "V", "note": "Its charge is +1 at the core and +1 in the perfect crystal. In r²SCAN the clean cell would itself take up charge at that Fermi level, so the neutral line isn't the true reference there.", "r²SCAN": 0.49, "HSE06": 0.35, "dielectric-dependent r²SCAN hybrid": 0.4}, {"member": "Cr", "note": "Its charge is +1 at the core and +1 in the perfect crystal. In r²SCAN the clean cell would itself take up charge at that Fermi level, so the neutral line isn't the true reference there.", "r²SCAN": 0.52, "HSE06": 0.66, "dielectric-dependent r²SCAN hybrid": 0.59}, {"member": "Mn", "note": "Its charge is +1 at the core and +1 in the perfect crystal. In r²SCAN the clean cell would itself take up charge at that Fermi level, so the neutral line isn't the true reference there.", "r²SCAN": 0.59, "HSE06": 0.76, "dielectric-dependent r²SCAN hybrid": 0.71}, {"member": "Fe", "note": "Its charge is +1 at the core and +1 in the perfect crystal. In r²SCAN the clean cell would itself take up charge at that Fermi level, so the neutral line isn't the true reference there.", "r²SCAN": 0.36, "HSE06": 0.28, "dielectric-dependent r²SCAN hybrid": 0.32}, {"member": "Co", "note": "Its charge is +1 at the core and +1 in the perfect crystal. In r²SCAN the clean cell would itself take up charge at that Fermi level, so the neutral line isn't the true reference there.", "r²SCAN": 0.31, "HSE06": 0.22, "dielectric-dependent r²SCAN hybrid": 0.26}, {"member": "Ni", "note": "In r²SCAN the clean cell would itself take up charge at that Fermi level, so the neutral line isn't the true reference there.", "r²SCAN": 0.48, "HSE06": 0.4, "dielectric-dependent r²SCAN hybrid": 0.45}, {"member": "Cu", "note": "Its charge is +1 at the core and +1 in the perfect crystal. In r²SCAN the clean cell would itself take up charge at that Fermi level, so the neutral line isn't the true reference there.", "r²SCAN": 0.5, "HSE06": 0.43, "dielectric-dependent r²SCAN hybrid": 0.47}, {"member": "Zn", "note": "Its charge is 0 at the core and +1 in the perfect crystal. In r²SCAN the clean cell would itself take up charge at that Fermi level, so the neutral line isn't the true reference there.", "r²SCAN": 1.48, "HSE06": 1.56, "dielectric-dependent r²SCAN hybrid": 1.48}, {"member": "Ga", "note": "Its charge is +1 at the core and +1 in the perfect crystal. In r²SCAN the clean cell would itself take up charge at that Fermi level, so the neutral line isn't the true reference there.", "r²SCAN": 1.67, "HSE06": 1.83, "dielectric-dependent r²SCAN hybrid": 1.71}, {"member": "Ge", "note": "Its charge is 0 at the core and +2 in the perfect crystal. In r²SCAN the clean cell would itself take up charge at that Fermi level, so the neutral line isn't the true reference there.", "r²SCAN": 2.41, "HSE06": 2.32, "dielectric-dependent r²SCAN hybrid": 2.46}, {"member": "As", "note": "In r²SCAN the clean cell would itself take up charge at that Fermi level, so the neutral line isn't the true reference there.", "r²SCAN": 3.09, "HSE06": 3.05, "dielectric-dependent r²SCAN hybrid": 3.14}, {"member": "Zr", "note": "Its charge is +1 at the core and +1 in the perfect crystal. In r²SCAN the clean cell would itself take up charge at that Fermi level, so the neutral line isn't the true reference there.", "r²SCAN": 1.53, "HSE06": 1.42, "dielectric-dependent r²SCAN hybrid": 1.51}, {"member": "Mo", "note": "In r²SCAN the clean cell would itself take up charge at that Fermi level, so the neutral line isn't the true reference there.", "r²SCAN": 0.39, "HSE06": 0.37, "dielectric-dependent r²SCAN hybrid": 0.37}, {"member": "Ru", "note": "In r²SCAN the clean cell would itself take up charge at that Fermi level, so the neutral line isn't the true reference there.", "r²SCAN": 0.94, "HSE06": 0.98, "dielectric-dependent r²SCAN hybrid": 0.92}, {"member": "Pd", "note": "In r²SCAN the clean cell would itself take up charge at that Fermi level, so the neutral line isn't the true reference there.", "r²SCAN": 0.98, "HSE06": 0.96, "dielectric-dependent r²SCAN hybrid": 0.99}, {"member": "Ag", "note": "Its charge is +1 at the core and +1 in the perfect crystal. In r²SCAN the clean cell would itself take up charge at that Fermi level, so the neutral line isn't the true reference there.", "r²SCAN": 1.43, "HSE06": 1.43, "dielectric-dependent r²SCAN hybrid": 1.43}, {"member": "La", "note": "Its charge is +1 at the core and +1 in the perfect crystal. In r²SCAN the clean cell would itself take up charge at that Fermi level, so the neutral line isn't the true reference there.", "r²SCAN": 4.23, "HSE06": 4.17, "dielectric-dependent r²SCAN hybrid": 4.34}, {"member": "Hf", "note": "Its charge is +1 at the core and +1 in the perfect crystal. In r²SCAN the clean cell would itself take up charge at that Fermi level, so the neutral line isn't the true reference there.", "r²SCAN": 1.39, "HSE06": 1.38, "dielectric-dependent r²SCAN hybrid": 1.4}, {"member": "Ta", "note": "Its charge is +1 at the core and 0 in the perfect crystal. In r²SCAN the clean cell would itself take up charge at that Fermi level, so the neutral line isn't the true reference there.", "r²SCAN": 0.79, "HSE06": 0.9, "dielectric-dependent r²SCAN hybrid": 0.83}, {"member": "W", "note": "In r²SCAN the clean cell would itself take up charge at that Fermi level, so the neutral line isn't the true reference there.", "r²SCAN": 0.54, "HSE06": 0.65, "dielectric-dependent r²SCAN hybrid": 0.58}, {"member": "Pt", "note": "In r²SCAN the clean cell would itself take up charge at that Fermi level, so the neutral line isn't the true reference there.", "r²SCAN": 1.46, "HSE06": 1.42, "dielectric-dependent r²SCAN hybrid": 1.44}, {"member": "Au", "note": "Its charge is +1 at the core and +1 in the perfect crystal. In r²SCAN the clean cell would itself take up charge at that Fermi level, so the neutral line isn't the true reference there.", "r²SCAN": 1.91, "HSE06": 1.88, "dielectric-dependent r²SCAN hybrid": 1.89}], "agreement": {"margin": 0.03, "all methods": {"on_each_member's_sign": {"agree": 41, "disagree": 0}, "on_each_pair's_order": {"agree": 771, "disagree": 8, "too_close_to_tell": 41}}, "HSE06 against r²SCAN": {"on_each_member's_sign": {"agree": 41, "disagree": 0}, "on_each_pair's_order": {"agree": 773, "disagree": 8, "too_close_to_tell": 39}, "mean_difference": -0.0254, "mean_absolute_difference_as_percent_of_the_mean_size": 4.8, "mean_absolute_difference_in_changes_between_members_as_percent_of_their_mean_size": 8.0}, "dielectric-dependent r²SCAN hybrid against r²SCAN": {"on_each_member's_sign": {"agree": 41, "disagree": 0}, "on_each_pair's_order": {"agree": 785, "disagree": 0, "too_close_to_tell": 35}, "mean_difference": 0.0129, "mean_absolute_difference_as_percent_of_the_mean_size": 2.1, "mean_absolute_difference_in_changes_between_members_as_percent_of_their_mean_size": 3.8}}}]}